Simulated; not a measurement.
{"property": "formation energy and charge levels of a defect in a 2D semiconductor or insulator", "host": "monolayer arsenene (buckled honeycomb)", "formula": "As", "defect": "the atoms of NH on a site of As", "symbol": "NH_As", "series": ["Groups on a site of As, in monolayer arsenene, with what is put in changing", "Monolayers with NH on the site of an atom, with the host changing"], "method": "Plane-wave PAW DFT in our DFT code, on a free-standing monolayer that repeats only in its plane, with no symmetry and no vibrations. r²SCAN+rVV10 made 86 rough relaxations in a cell of 32 sites at one k-point, from different sites, remade bonds, random moves and net spins, and from the lowest neutral shapes among 120 relaxations in a learned potential. The search had no starts from the learned potential PET-MAD. In 3,051 other cases its starts gave a neutral form over 0.1 eV (4% of a typical gap) below the other first starts' in 1.0%, and such a form of another defect in 2.4%. That test covered only neutral states. r²SCAN+rVV10 relaxed the lowest few at each charge in the main cell of 72 sites at Γ, and HSE06, which has no dispersion here, relaxed the lowest few of those, and each charge's shape at the next. r²SCAN+rVV10 also tried HSE06's lowest. rev-vdW-DF2 relaxed only r²SCAN+rVV10's lowest, or failing that HSE06's. Each of these three functionals has its own lattice, which is held. Forces were brought under 0.025 eV/Å. The charges from −2 to +2 were tried. The screened hybrid is a single point on HSE06's structure. It is r²SCAN with a share of exact exchange that follows the sheet's calculated screening, from 8% at short range to 100% at long range. Spin–orbit coupling is only in the values that name it, which are single points with any moment along the normal. Each listed charge's lowest state in the main cell was tested by our DFT code's search for lower electronic states. A charged cell is corrected to a lone defect by our own form of the dielectric-slab correction (after Komsa and others, Phys. Rev. X 4, 031044), with r²SCAN+rVV10's static polarisabilities and the far atoms' potentials.", "lab_check_and_known_error": "This kind missed its lab check for levels, sites and ionisation energies, and passed it for the type of doping. The levels were measured by tunnelling in Mo and W dichalcogenides on substrates, while these sheets are free, and are themselves uncertain by 0.1 to 0.35 eV. With spin–orbit shifts added, HSE06's one-electron levels missed 21 measured depths by 0.30 eV on average (14% of the gap, against a mark of 10%), mostly by being shallower, and ordered 87% of clearly different pairs rightly. Its charge transition levels missed 12 by 0.29 eV (15%), the screened hybrid's by 0.27 (14%), and both ordered only 55% rightly. HSE06 had the measured type of doping in 24 of 26 cases, and the site, shape or spin in 10 of 14, some of them measured on thicker crystals, and two hosts' ionisation energies missed by 3% on average. Before doubtful measurements were set aside those were 25 of 29, 10 of 15 and, for three hosts, 6%. No formation energy was checked against a measurement. In r²SCAN+rVV10, and mostly in Mo and W dichalcogenides, a cell about twice as large moved formation energies and levels by 0.02 eV on average (under 1% of the mean energy or gap), though a shallow carrier's can move by 0.2. In that functional VASP repeated 49 formation energies to 0.02 eV on average (0.7% of their mean size), and 99 levels to under 0.01 eV (0.3% of the gap). In 59 cases from across this kind, a search with three times the starts found an HSE06 state that was over 0.1 eV lower (4% of a typical gap) at 10 of 195 charges, by up to 0.85 eV, though at none in a Mo or W dichalcogenide.", "definitions": "A defect counts as named while its guests stay near their sites and no other atom leaves its own by most of a bond. Other defects of the same atoms, such as swaps, weren't searched in full. Charge transition levels are thermodynamic, between the lowest shapes and spins found at each charge, and include the weakly screened energy of charging a sheet in vacuum. Of the band gaps, only the screened hybrid's and G₀W₀'s have that energy too, so a level just beyond another method's edge (a negative depth) can be inside a free sheet's gap. The screened hybrid's depths can be a few tenths of an eV too large, as its gap is mostly wider than G₀W₀'s and lacks spin–orbit coupling. A substrate or a dielectric would narrow the gap, and make donors and acceptors shallower. A carrier spreads over the cell if its mean weight on the outer half of the atoms is over 60% of that on all. A charge that is only such a carrier isn't counted, and a method that doesn't hold a charge has no value for its levels. A defect that is positive at mid-gap acts as a donor, and one that is negative as an acceptor, while a neutral one may still be a deep trap. There two charges are given where a level lies within 0.1 eV, and a neutral defect's spread carrier counts as given up. The screening length is 2π times the in-plane polarisability. One-electron levels are Kohn–Sham eigenvalues above that method's valence band, aligned by the far atoms with no charge correction. They're among the ten bands on either side of the last filled one, less those that spread over the cell. Without spin or spin–orbit coupling each holds two electrons. HSE06's solid reservoirs have r²SCAN+rVV10's cells, which are scaled to its own minimum unless they hold layers, chains or molecules. In a limit that is rich in one of the host's elements, the monolayer sets the other's, and no further compound is considered. A method in which the monolayer is unstable against its elements has no such limits. Heights count from the bent sheet, and nearest atoms are in Å from the defect's middle, with z along the normal. Moments are Hirshfeld's. A small v is a vacancy.", "notes": ["NH_As(-1) is counted, in r²SCAN+rVV10 and the runs that start from it, with another shape. There: One N lies 0.35 Å inwards and 0.55 Å sideways from a site of As, with 1 H at 1.03 Å and 2 As at 1.92 Å. From it, that site's other neighbours are 1 As at 3.39 Å. One H lies 0.43 Å inwards and 0.47 Å sideways from a site of As, with 1 N at 1.03 Å. Around a taken site of As, As–As has closed from 3.56 to 3.12 Å. The sheet bends by 0.3 Å across the cell.", "At the charge +2, r²SCAN+rVV10 didn't hold a further hole at the defect.", "At the charge -2, r²SCAN+rVV10 didn't hold a further electron at the defect."], "host_values": {"lattice_constants_Å": {"HSE06": [3.566], "r²SCAN+rVV10": [3.562], "rev-vdW-DF2": [3.593]}, "bonds_in_HSE06_Å": {"As–As": [2.47]}, "band_gap_eV": {"HSE06": 2.27, "screened hybrid": 3.08, "r²SCAN+rVV10": 1.92, "rev-vdW-DF2": 1.56, "r²SCAN+rVV10 with spin–orbit coupling": 1.8, "G₀W₀ from r²SCAN, on HSE06's structure": 3.05}, "valence_band_from_the_vacuum_eV": {"HSE06": -5.86, "screened hybrid": -6.29, "r²SCAN+rVV10": -5.67, "rev-vdW-DF2": -5.49, "r²SCAN+rVV10 with spin–orbit coupling": -5.54}, "static_screening_length_in_r²SCAN+rVV10_Å": 25.6}, "formation_energy_when_neutral_eV": {"from N₂ gas, H₂ gas and solid As (R-3m)": {"HSE06": 1.54, "r²SCAN+rVV10": 1.29, "rev-vdW-DF2": 1.29}, "with As from the monolayer itself": {"HSE06": 1.51, "r²SCAN+rVV10": 1.39, "rev-vdW-DF2": 1.41}}, "charge_with_the_Fermi_level_at_mid_gap": {"HSE06": "0", "screened hybrid": "0", "r²SCAN+rVV10": "0", "rev-vdW-DF2": "0"}, "charges_stable_within_the_gap": {"HSE06": [1, 0, -1], "screened hybrid": [1, 0, -1]}, "charge_transition_levels": [{"transition": "(+1/0)", "from_the_vacuum_eV": {"HSE06": -5.13, "screened hybrid": -5.25, "r²SCAN+rVV10": -5.16, "rev-vdW-DF2": -5.03, "r²SCAN+rVV10 with spin–orbit coupling": -5.16}, "above_the_valence_band_eV": {"HSE06": 0.73, "screened hybrid": 1.05, "r²SCAN+rVV10": 0.51, "rev-vdW-DF2": 0.46, "r²SCAN+rVV10 with spin–orbit coupling": 0.39}, "below_the_conduction_band_eV": {"HSE06": 1.54, "screened hybrid": 2.04, "r²SCAN+rVV10": 1.41, "rev-vdW-DF2": 1.1, "r²SCAN+rVV10 with spin–orbit coupling": 1.41}}, {"transition": "(0/-1)", "caution": "Some of these results are doubtful; see the notes after them.", "from_the_vacuum_eV": {"HSE06": -3.98, "screened hybrid": -3.98, "r²SCAN+rVV10": -4.04, "rev-vdW-DF2": -4.15, "r²SCAN+rVV10 with spin–orbit coupling": -4.04}, "above_the_valence_band_eV": {"HSE06": 1.88, "screened hybrid": 2.32, "r²SCAN+rVV10": 1.63, "rev-vdW-DF2": 1.34, "r²SCAN+rVV10 with spin–orbit coupling": 1.51}, "below_the_conduction_band_eV": {"HSE06": 0.39, "screened hybrid": 0.77, "r²SCAN+rVV10": 0.29, "rev-vdW-DF2": 0.22, "r²SCAN+rVV10 with spin–orbit coupling": 0.29}, "notes_on_the_results": {"caution": ["At the charge -1, r²SCAN+rVV10 has another shape or spin than HSE06, and rev-vdW-DF2 starts from that."]}}], "agreement_of_the_methods": "HSE06, r²SCAN+rVV10 and rev-vdW-DF2 agree on the sign of the formation energy from the elements, and span 0.25 eV, or 16% of the largest. HSE06, screened hybrid, r²SCAN+rVV10 and rev-vdW-DF2 agree on its charge at mid-gap. From the vacuum, the 4 functionals' (+1/0) levels span 0.22 eV, or 10% of HSE06's gap. From the vacuum, the 4 functionals' (0/-1) levels span 0.17 eV, or 7% of HSE06's gap.", "states": [{"charge": 1, "method": "HSE06", "net_spin_μB": 0, "structure": "One N lies 0.60 Å inwards from a site of As, with 1 H at 1.02 Å and 3 As at 2.04 Å. One H lies 0.42 Å outwards from a site of As, with 1 N at 1.02 Å.", "Bader_charges_e": ["N -1.29", "H +0.41"], "one_electron_levels_in_the_gap_eV": {"HSE06": ["1.61: empty, 88% on As, 7% on N"], "r²SCAN+rVV10 with spin–orbit coupling": ["1.06 (×2): empty"]}, "charge_correction_eV": 0.72, "nearest_atoms": ["N 0.00 0.00 0.03", "H 0.00 0.00 1.06", "As -1.64 -0.94 -0.75", "As 1.64 -0.94 -0.75", "As 0.00 1.89 -0.75", "As 1.71 -3.02 0.64", "As 3.46 0.03 0.64", "As -1.71 -3.02 0.64", "As -1.76 2.99 0.64", "As 1.76 2.99 0.64", "As -3.47 0.03 0.64"]}, {"charge": 0, "method": "HSE06", "net_spin_μB": 1, "structure": "One N lies 0.42 Å inwards and 0.44 Å sideways from a site of As, with 1 H at 1.02 Å and 2 As at 1.89 Å. From it, that site's other neighbours are 1 As at 3.12 Å. One H lies 0.58 Å outwards and 0.53 Å sideways from a site of As, with 1 N at 1.02 Å. Around a taken site of As, As–As has closed from 3.57 to 3.12 Å. The sheet bends by 0.2 Å across the cell.", "largest_moments_μB": ["As 0.66"], "Bader_charges_e": ["N -1.34", "H +0.39"], "one_electron_levels_in_the_gap_eV": {"HSE06": ["0.19: up, filled, 97% on As", "1.69: down, empty, 95% on As"], "r²SCAN+rVV10 with spin–orbit coupling": ["0.17: filled", "1.22: empty"]}, "nearest_atoms": ["N 0.04 -0.02 0.19", "H -0.04 0.02 1.20", "As -1.30 -1.06 -0.67", "As 0.27 1.65 -0.67", "As 2.49 -1.44 -1.11", "As -1.41 2.86 0.69", "As -3.18 -0.21 0.69", "As 2.15 2.67 0.65", "As -1.24 -3.20 0.65", "As 2.26 -3.28 0.46", "As 3.97 -0.31 0.46"], "next_states_found": [{"higher_by_eV": {"HSE06": 0.34}, "net_spin_μB": 1, "structure": "One N lies 0.73 Å inwards from a site of As, with 1 H at 1.03 Å and 3 As at 2.09 Å. One H lies 0.30 Å outwards from a site of As, with 1 N at 1.03 Å."}]}, {"charge": -1, "method": "HSE06", "net_spin_μB": 0, "structure": "One N lies 0.25 Å inwards and 0.48 Å sideways from a site of As, with 1 H at 1.02 Å and 2 As at 1.88 Å. From it, that site's other neighbours are 1 As at 3.51 Å. One H lies 0.73 Å outwards and 0.72 Å sideways from a site of As, with 1 N at 1.02 Å. Around a taken site of As, As–As has closed from 3.57 to 3.07 Å. The sheet bends by 0.3 Å across the cell.", "Bader_charges_e": ["N -1.34", "H +0.38"], "one_electron_levels_in_the_gap_eV": {"HSE06": ["1.16: filled, 98% on As"], "r²SCAN+rVV10 with spin–orbit coupling": ["0.84 (×2): filled"]}, "charge_correction_eV": 0.71, "nearest_atoms": ["N -0.10 -0.06 0.41", "H 0.10 0.06 1.40", "As 1.15 -1.11 -0.53", "As -0.38 1.55 -0.53", "As 3.07 -0.28 0.79", "As 1.29 2.80 0.79", "As -2.71 -1.57 -1.39", "As -2.28 2.62 0.72", "As 1.13 -3.28 0.72", "As -3.98 -0.41 0.32", "As -2.34 -3.24 0.32", "As 3.10 1.79 -0.54"], "next_states_found": [{"higher_by_eV": {"HSE06": 0.0}, "net_spin_μB": 0, "structure": "One N lies 0.41 Å inwards and 0.54 Å sideways from a site of As, with 1 H at 1.03 Å and 2 As at 1.91 Å. From it, that site's other neighbours are 1 As at 3.42 Å. One H lies 0.51 Å inwards and 0.48 Å sideways from a site of As, with 1 N at 1.03 Å. Around a taken site of As, As–As has closed from 3.57 to 3.13 Å. The sheet bends by 0.3 Å across the cell."}]}], "lowest_neutral_shapes_of_the_search": [{"method": "r²SCAN+rVV10, roughly, in the small cell", "above_the_lowest_eV": 0.0, "net_spin_μB": 1, "structure": "One N lies 0.37 Å inwards and 0.36 Å sideways from a site of As, with 1 H at 1.02 Å and 2 As at 1.92 Å. From it, that site's other neighbours are 1 As at 2.97 Å. One H lies 0.63 Å outwards and 0.53 Å sideways from a site of As, with 1 N at 1.02 Å. Around a taken site of As, As–As has closed from 3.56 to 3.11 Å."}, {"method": "r²SCAN+rVV10, roughly, in the small cell", "above_the_lowest_eV": 0.21, "net_spin_μB": 1, "structure": "One N lies 0.14 Å inwards and 0.59 Å sideways from a site of As, with 1 H at 1.02 Å and 2 As at 1.94 Å. From it, that site's other neighbours are 1 As at 3.31 Å. One H lies 0.17 Å outwards and 0.39 Å sideways from a site of As, with 1 N at 1.02 Å. Around a taken site of As, As–As has closed from 3.56 to 3.08 Å."}, {"method": "r²SCAN+rVV10, roughly, in the small cell", "above_the_lowest_eV": 1.5, "net_spin_μB": 1, "structure": "One N lies 1.23 Å inwards and 0.50 Å sideways from a site of As, with 2 As at 1.81 Å. From it, that site's other neighbours are 1 As at 2.64 Å. One H lies 0.45 Å outwards and 1.14 Å sideways from a site of As, with 1 As at 1.52 Å. The sheet bends by 0.3 Å across the cell."}], "run_times": ["r²SCAN+rVV10 single point in our DFT code (32 atoms): 14 s on 4 vCPUs (AMD EPYC).", "r²SCAN+rVV10 rough relaxations of the search, up to eight in turn, in our DFT code, 17 runs (33 atoms): 99 to 1,837 s each on 4 vCPUs (AMD EPYC 9755).", "relaxations with a learned potential, and not DFT (33 atoms): 3 s on one shared H100.", "r²SCAN+rVV10 single point in our DFT code, 5 runs (72 to 73 atoms): 27 to 171 s each on 16 vCPUs (AMD EPYC, AMD EPYC 9755).", "r²SCAN+rVV10 relaxation in our DFT code, 11 runs (73 atoms): 98 to 819 s each on 16 vCPUs (AMD EPYC 9755, Intel Xeon 6975P-C).", "HSE06 single point in our DFT code (72 atoms): 10 s on one H200.", "HSE06 relaxation in our DFT code, 10 runs (73 atoms): 15 to 34 s each on one H100.", "HSE06 search for a lower electronic state in our DFT code, 4 runs (73 atoms): 32 to 42 s each on one H100.", "r²SCAN+rVV10 search for a lower electronic state in our DFT code, 4 runs (73 atoms): 237 to 378 s each on 16 vCPUs (AMD EPYC 9755).", "screened hybrid single point in our DFT code (72 atoms): 25 s on one H100.", "screened hybrid single point with a search for a lower electronic state in our DFT code, 3 runs (73 atoms): 36 to 79 s each on one H100.", "rev-vdW-DF2 single point in our DFT code (72 atoms): 40 s on 16 vCPUs (Intel Xeon).", "rev-vdW-DF2 relaxation with a search for a lower electronic state in our DFT code, 3 runs (73 atoms): 129 to 348 s each on 16 vCPUs (AMD EPYC 9755).", "r²SCAN+rVV10 spin–orbit single point in our DFT code (72 atoms): 17 s on one H200.", "r²SCAN+rVV10 spin–orbit single point with a search for a lower electronic state in our DFT code, 3 runs (73 atoms): 12 to 27 s each on one H100."]}